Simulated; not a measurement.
{"material": "amorphous SiO₂/largely crystalline HfO₂ with an oxide layer of Ca", "family": "dipole layers between amorphous silica and largely crystalline hafnia", "design": {"dopant": "Ca", "codopant": null, "share": 50}, "added_cations_1e14_per_cm2": {"Ca": 7.26}, "method": "Learned potentials made this structure. NEP89 quenched the two films, and PET-MAD relaxed them, and then, with every mass set to 25 u, melted the middle of the stack at 5000 K, held it at 3200 K for 4.5 ps, cooled it to 1400 K in 9 ps and then to 100 K, and relaxed it. r²SCAN at 500 eV (PAW, Γ point, dipole correction) then relaxed it for up to 12 steps, towards 0.12 eV/Å. Atoms tagged 0 stayed where the potentials put them, and those tagged 2 moved as one body. The undoped stacks' and crystalline oxides' values were calculated beforehand in the DFT code, with the same PAW files. A threshold shift is the vacuum step of a blank, which is the same stack with a layer of HfO₂, less this stack's.", "check_against_measurements": "This method missed its check: for six elements, differences between mean shifts were 0.32 V off, where 0.25 was allowed and predicting no change gives 0.44. That supports a large change's direction, and not its size. The other quantities are unchecked. No measured shift was compared for Ca.", "limits": "There is no silicon channel, gate metal or fixed charge, and the layer was put at the interface by hand. The potentials have no explicit long-range electrostatics. PET-MAD's energies favour large dipoles more than r²SCAN's do, so it probably exaggerates differences between layers. The slab's free faces can set its gap. The melt's height is fixed by an assumed volume for each oxide, which the added thickness mostly repeats.", "note": "This is one small glass. Its step scatters from glass to glass by 0.6 to 1.2 V, depending on the layer, so only the mean of many is a prediction. A state's shares are as the DFT code divides it among the atoms, and another division would give other shares.", "zero_of_the_shifts": "The blank only adds HfO₂ to HfO₂, which should shift nothing, yet its vacuum step lies 0.26 ± 0.05 V from that of the stack with no layer, for an unknown cause. So the zero of these shifts is unsure by about that much, and those from the blank were mostly more negative than the measured ones.", "threshold_shift_of_all_cells_V": {"mean": -0.842, "standard_error": 0.079, "cells": 128, "mean_from_the_stack_with_no_layer": -0.578}, "r2SCAN": {"vacuum_step_hafnia_less_silica_eV": -0.96, "slab_gap_eV": 4.106, "highest_filled_state_shares": {"Si": 0.03, "O": 0.94, "Hf": 0.0, "Ca": 0.02}, "lowest_empty_state_shares": {"Si": 0.0, "O": 0.4, "Hf": 0.6, "Ca": 0.0}, "threshold_shift_V": -0.824, "largest_force_left_eV_per_angstrom": 0.074, "dopants": {"Ca": {"effective_coordination_number": 4.81, "oxygen_bond_angstrom": 2.362, "share_of_its_oxygens_on_Si": 0.74, "share_of_its_oxygens_on_Hf": 0.45}}, "Si_O_Si_bridges": 39, "oxygens_on_one_Si": 18, "O_O_bonds": 0}, "structure_from_the_learned_potentials": {"cell_angstrom": [10.5, 10.5, 29.0], "elements": "Si Si Si O O Si O Si O O O O O Si O Si O Si O O O Si O O Si O O O O O Si Si Si O Si Si O Si O O O O Si O Si O O O O O Si Si O O O Si Si O O O Si O O Si O O O O O O O O O O Hf O Hf Hf Hf O O Hf O O O O O O Hf Hf O Hf Hf O O Hf Hf O O Hf Hf Hf O O O Hf O Hf O Hf Hf O O O O O Hf O O Hf O O O O O O O O O O Hf O O O O O Hf O O Hf O O O Hf Ca O Ca Ca O Ca O Ca O O Ca O Ca O Ca O", "tags": "0111111110000101010111011111001000110011111001111100000000010000100101112111222211211221122121221212212121112212111211221111212112112221212222211111111111111111", "positions_angstrom": [[6.223, 4.49, 6.677], [6.786, 4.646, 9.621], [8.367, 2.592, 11.0], [0.591, 3.766, 16.498], [10.346, 8.79, 11.864], [1.576, 4.379, 11.188], [2.891, 3.514, 11.297], [0.432, 5.648, 12.853], [9.633, 6.333, 12.15], [4.187, 0.811, 6.027], [7.568, 8.087, 6.128], [6.368, 3.982, 8.205], [7.666, 4.291, 5.929], [7.014, 1.735, 16.36], [9.73, 7.758, 7.61], [5.228, 10.266, 11.674], [4.166, 2.169, 8.221], [0.958, 9.373, 12.959], [9.373, 4.705, 7.864], [1.833, 5.884, 11.925], [6.559, 9.867, 10.835], [3.796, 8.302, 13.555], [4.89, 8.663, 6.482], [1.685, 10.302, 16.228], [8.994, 7.827, 12.119], [7.942, 5.758, 9.351], [8.239, 8.329, 13.418], [7.021, 3.565, 10.775], [3.679, 10.112, 8.32], [10.27, 10.38, 7.337], [7.376, 10.478, 9.534], [9.988, 9.17, 8.351], [6.169, 7.696, 6.937], [6.127, 0.39, 8.502], [7.029, 7.007, 9.809], [4.568, 3.304, 15.136], [9.416, 6.224, 5.58], [9.2, 7.764, 6.075], [9.521, 3.315, 10.102], [1.067, 4.705, 9.673], [0.289, 5.75, 14.41], [0.076, 1.422, 15.203], [0.159, 10.362, 15.644], [8.571, 9.499, 9.028], [10.389, 3.931, 8.876], [5.796, 5.888, 10.27], [8.077, 1.293, 10.068], [8.562, 2.201, 12.526], [0.414, 4.042, 12.345], [7.878, 7.763, 10.916], [9.216, 4.729, 6.234], [3.746, 9.859, 6.7], [6.428, 7.874, 8.561], [5.076, 3.48, 6.072], [2.205, 9.547, 6.16], [0.645, 10.102, 6.004], [0.906, 2.618, 6.334], [0.977, 9.071, 8.971], [0.717, 1.18, 5.532], [3.165, 2.408, 15.188], [3.995, 2.358, 6.601], [5.842, 6.102, 6.639], [2.51, 2.918, 6.209], [4.596, 0.791, 8.983], [4.28, 0.653, 10.568], [0.59, 2.769, 7.954], [10.373, 3.712, 5.658], [2.147, 8.273, 13.25], [10.183, 8.895, 5.309], [4.679, 3.714, 13.603], [1.699, 0.146, 12.334], [5.511, 0.698, 12.896], [9.786, 4.686, 21.869], [5.877, 8.863, 18.279], [7.974, 4.705, 17.548], [8.119, 2.885, 16.494], [1.037, 0.551, 22.162], [6.286, 8.459, 23.259], [2.782, 3.213, 23.261], [6.286, 9.933, 21.87], [9.399, 3.811, 18.758], [9.919, 2.087, 19.554], [6.285, 1.961, 21.676], [1.117, 0.673, 20.077], [4.475, 6.846, 13.581], [4.534, 1.916, 23.634], [1.035, 1.921, 23.634], [7.973, 6.034, 20.003], [6.16, 1.978, 19.552], [9.785, 3.215, 23.261], [2.787, 9.936, 21.876], [9.683, 7.13, 19.522], [6.282, 3.212, 23.261], [0.133, 1.297, 17.878], [1.035, 7.169, 23.635], [9.788, 8.464, 23.263], [1.68, 2.087, 16.507], [2.786, 1.963, 21.676], [4.228, 9.114, 14.848], [4.535, 0.549, 22.161], [4.533, 5.798, 22.154], [7.652, 9.529, 17.37], [6.288, 7.21, 21.672], [8.013, 5.374, 15.696], [8.031, 1.916, 23.632], [1.242, 10.038, 18.325], [4.563, 0.846, 20.046], [2.874, 2.174, 19.593], [8.036, 7.166, 23.628], [1.034, 5.803, 22.158], [6.386, 7.332, 19.414], [1.031, 4.363, 23.688], [9.846, 6.132, 17.783], [1.134, 3.275, 19.771], [4.528, 6.341, 19.877], [4.534, 4.358, 23.682], [0.947, 4.658, 18.249], [0.96, 5.98, 20.025], [9.791, 1.966, 21.678], [2.786, 8.462, 23.261], [4.468, 3.416, 19.795], [6.399, 3.596, 18.348], [8.262, 8.468, 19.056], [8.052, 1.19, 19.955], [8.034, 4.359, 23.684], [6.228, 6.055, 17.859], [9.788, 9.936, 21.874], [2.671, 5.931, 18.069], [9.863, 9.524, 16.839], [6.284, 4.683, 21.869], [2.58, 7.293, 19.513], [2.792, 0.976, 17.986], [4.537, 7.164, 23.628], [2.784, 7.213, 21.674], [9.796, 7.215, 21.675], [2.776, 3.451, 17.865], [8.034, 5.798, 22.157], [7.392, 8.163, 16.129], [2.782, 4.686, 21.873], [8.035, 0.548, 22.161], [4.537, 9.606, 23.686], [8.034, 9.608, 23.687], [1.038, 9.612, 23.691], [4.511, 4.747, 18.234], [4.299, 5.244, 12.104], [6.447, 0.943, 17.722], [3.323, 1.876, 12.83], [9.57, 3.53, 14.7], [0.025, 9.457, 14.305], [9.35, 7.239, 15.418], [7.69, 0.419, 15.68], [4.247, 9.942, 16.908], [2.947, 8.85, 18.392], [0.722, 8.442, 19.448], [5.982, 6.554, 15.404], [4.695, 4.557, 16.174], [7.727, 0.174, 13.447], [4.294, 8.976, 12.019], [2.364, 9.43, 10.425], [5.702, 2.195, 15.552]]}, "structure_after_r2SCAN": {"cell_angstrom": [10.5, 10.5, 29.0], "elements": "Si Si Si O O Si O Si O O O O O Si O Si O Si O O O Si O O Si O O O O O Si Si Si O Si Si O Si O O O O Si O Si O O O O O Si Si O O O Si Si O O O Si O O Si O O O O O O O O O O Hf O Hf Hf Hf O O Hf O O O O O O Hf Hf O Hf Hf O O Hf Hf O O Hf Hf Hf O O O Hf O Hf O Hf Hf O O O O O Hf O O Hf O O O O O O O O O O Hf O O O O O Hf O O Hf O O O Hf Ca O Ca Ca O Ca O Ca O O Ca O Ca O Ca O", "tags": "0111111110000101010111011111001000110011111001111100000000010000100101112111222211211221122121221212212121112212111211221111212112112221212222211111111111111111", "positions_angstrom": [[6.223, 4.49, 6.677], [6.787, 4.664, 9.612], [8.375, 2.613, 11.001], [0.486, 4.326, 16.398], [10.277, 9.086, 11.838], [1.62, 4.575, 11.141], [2.951, 3.74, 11.271], [0.494, 5.941, 12.738], [9.738, 6.567, 11.924], [4.187, 0.811, 6.027], [7.568, 8.087, 6.128], [6.368, 3.982, 8.205], [7.666, 4.291, 5.929], [6.924, 2.219, 16.282], [9.73, 7.758, 7.61], [5.206, 10.373, 11.679], [4.166, 2.169, 8.221], [0.863, 9.727, 12.932], [9.373, 4.705, 7.864], [1.891, 6.128, 11.792], [6.471, 9.861, 10.806], [3.656, 8.557, 13.593], [4.89, 8.663, 6.482], [1.631, 10.846, 16.104], [9.004, 8.001, 12.049], [7.956, 5.771, 9.356], [8.252, 8.435, 13.372], [7.036, 3.572, 10.741], [3.679, 10.112, 8.32], [10.27, 10.38, 7.337], [7.362, 10.469, 9.55], [9.988, 9.17, 8.351], [6.169, 7.696, 6.937], [6.127, 0.39, 8.502], [7.043, 7.024, 9.801], [4.511, 3.754, 15.059], [9.416, 6.224, 5.58], [9.2, 7.764, 6.075], [9.543, 3.29, 10.092], [1.05, 4.77, 9.629], [0.274, 6.157, 14.271], [0.007, 1.95, 15.105], [0.096, 10.9, 15.556], [8.571, 9.499, 9.028], [10.389, 3.931, 8.876], [5.806, 5.917, 10.255], [8.071, 1.25, 10.164], [8.584, 2.336, 12.542], [0.475, 4.308, 12.321], [7.84, 7.833, 10.899], [9.216, 4.729, 6.234], [3.746, 9.859, 6.7], [6.428, 7.874, 8.561], [5.076, 3.48, 6.072], [2.205, 9.547, 6.16], [0.645, 10.102, 6.004], [0.906, 2.618, 6.334], [0.977, 9.071, 8.971], [0.717, 1.18, 5.532], [3.052, 2.955, 15.036], [3.995, 2.358, 6.601], [5.842, 6.102, 6.639], [2.51, 2.918, 6.209], [4.596, 0.791, 8.983], [4.266, 0.744, 10.559], [0.59, 2.769, 7.954], [10.373, 3.712, 5.658], [2.0, 8.595, 13.321], [10.183, 8.895, 5.309], [4.79, 4.021, 13.516], [1.667, 0.435, 12.27], [5.568, 0.845, 12.85], [9.712, 5.326, 21.766], [5.808, 9.388, 18.12], [7.885, 5.237, 17.441], [7.976, 3.418, 16.366], [0.963, 1.19, 22.06], [6.212, 9.099, 23.156], [2.708, 3.852, 23.159], [6.212, 10.573, 21.767], [9.316, 4.382, 18.642], [9.85, 2.672, 19.45], [6.211, 2.6, 21.574], [1.054, 1.269, 19.968], [4.307, 7.094, 13.618], [4.46, 2.556, 23.532], [0.962, 2.561, 23.532], [7.9, 6.621, 19.9], [6.096, 2.557, 19.463], [9.712, 3.854, 23.159], [2.713, 10.576, 21.773], [9.613, 7.705, 19.421], [6.209, 3.851, 23.158], [0.066, 1.882, 17.772], [0.962, 7.809, 23.532], [9.715, 9.103, 23.161], [1.596, 2.66, 16.403], [2.712, 2.603, 21.573], [4.169, 9.389, 14.845], [4.461, 1.189, 22.058], [4.459, 6.437, 22.052], [7.604, 10.045, 17.27], [6.215, 7.849, 21.57], [7.965, 5.881, 15.593], [7.958, 2.556, 23.53], [1.174, 10.615, 18.229], [4.487, 1.445, 19.938], [2.795, 2.759, 19.481], [7.963, 7.806, 23.525], [0.961, 6.442, 22.056], [6.312, 7.892, 19.303], [0.958, 5.003, 23.585], [9.786, 6.714, 17.67], [1.055, 3.871, 19.661], [4.457, 6.934, 19.766], [4.46, 4.997, 23.58], [0.87, 5.235, 18.134], [0.886, 6.571, 19.916], [9.718, 2.605, 21.575], [2.712, 9.101, 23.159], [4.376, 4.014, 19.682], [6.322, 4.151, 18.257], [8.185, 9.039, 18.97], [7.992, 1.79, 19.887], [7.96, 4.998, 23.581], [6.164, 6.606, 17.74], [9.714, 10.575, 21.772], [2.598, 6.512, 17.959], [9.83, 10.096, 16.789], [6.211, 5.323, 21.767], [2.508, 7.872, 19.405], [2.724, 1.552, 17.865], [4.463, 7.804, 23.525], [2.71, 7.852, 21.572], [9.722, 7.855, 21.573], [2.686, 4.024, 17.744], [7.96, 6.438, 22.054], [7.424, 8.688, 16.008], [2.708, 5.325, 21.77], [7.961, 1.187, 22.059], [4.464, 10.246, 23.584], [7.96, 10.247, 23.584], [0.964, 10.251, 23.589], [4.426, 5.307, 18.118], [4.29, 5.541, 12.074], [6.467, 1.463, 17.69], [3.422, 2.132, 12.791], [9.459, 3.976, 14.612], [-0.121, 9.972, 14.228], [9.37, 7.647, 15.377], [7.624, 0.931, 15.586], [4.164, 10.488, 16.806], [2.88, 9.435, 18.308], [0.646, 9.021, 19.33], [5.956, 7.112, 15.318], [4.652, 5.03, 16.063], [7.788, 0.339, 13.448], [4.182, 9.17, 12.062], [2.295, 9.574, 10.45], [5.506, 2.561, 15.595]]}, "run_times": ["melt and quench of 2 cells with the learned potential PET-MAD, 64 runs (160 atoms): 2,224 to 5,007 s each on 4 vCPUs (AMD EPYC, Intel Xeon).", "r²SCAN relaxation, 128 runs (160 atoms): 94 to 841 s each on 16 vCPUs (AMD EPYC, Intel Xeon).", "HSE06 single point, 4 runs (160 atoms): 440 to 697 s each on 16 vCPUs (AMD EPYC, Intel Xeon)."]}